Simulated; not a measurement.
{"formula": "Ba3Pt3Zn", "space_group": "C2/m", "property": "plasma frequency and Fermi velocity", "method": {"name": "r²SCAN", "program": "The DFT code and BoltzTraP2 26.3.1", "known_error": "In our tests on 28 metals, its plasma frequencies missed the measured ones by 13% in the median and were mostly too high, most of all in the magnets Fe and FeSn, at 1.7 and 2.6 times the measured."}, "notes": ["BoltzTraP2 interpolated the bands from 2881 irreducible k-points. The sums over the Fermi surface are at 300 K, without spin–orbit coupling. The plasma frequency is Drude's, unscreened. All electrons are taken to have one mean free path λ, which isn't calculated. Correlations that make electrons heavier are left out."], "structure": {"cell": {"a": 11.675, "b": 4.503, "c": 15.604, "beta": 111.5}, "sites": [["Ba", "4i", 0.0157, 0, 0.2663], ["Ba", "4i", 0.1758, 0, 0.5767], ["Ba", "4i", 0.3563, 0, 0.881], ["Pt", "4i", 0.0947, 0, 0.9593], ["Pt", "4i", 0.3164, 0, 0.2552], ["Pt", "4i", 0.4661, 0, 0.5799], ["Zn", "4i", 0.3285, 0, 0.0858]], "relaxed_in": "r²SCAN", "starting_structure": "a calculated one from the Alexandria database"}, "values": {"plasma_frequency_eV": 2.11, "rms_fermi_velocity_1e5_m_per_s": 3.51, "resistivity_times_mean_free_path_1e-16_ohm_m2": 42.7, "lowest_plasma_frequency_eV": 1.65, "highest_plasma_frequency_eV": 2.39, "resistivity_times_mean_free_path_along_best_axis_1e-16_ohm_m2": 33.3, "resistivity_times_mean_free_path_along_worst_axis_1e-16_ohm_m2": 71.1}, "ground_state": {"method": "r²SCAN", "program": "dft", "energy_above_hull_meV_per_atom": 45, "magnetic_order": "none"}, "notes_on_the_results": {"notes": ["The plasma frequency is 2.39 eV along b, 2.21 at 4° from a and 1.65 at 4° from the normal to the ab plane, with a root mean square of 2.11. On their own k-mesh, these sums have 0.38 states per eV and atom at the Fermi level.", "The resistivity times λ is 33.3 × 10⁻¹⁶ Ω m² along b, 38.1 along a and 71.1 normal to the ab plane, with a harmonic mean of 42.7."]}, "run_times": {"this_property": ["r²SCAN single point with band energies, 12 runs (14 atoms, 144 k-points): from 21 s (bands at 64 k-points) to 2.0 min (bands at 960 k-points) on 16 vCPUs (Intel Xeon), summing to 14 min.", "BoltzTraP2, band interpolation and Boltzmann transport, 5 runs (14 atoms, 5 bands): from 3 s (64 irreducible k-points) to 44 s (2,881 irreducible k-points) on 4 vCPUs (AMD EPYC), summing to 59 s.", "Together these used 3.9 vCPU-hours."]}}